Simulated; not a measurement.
{"series": "Guests in place of Si at the (112)[1-10] symmetric tilt boundary of WSi2 (C11b)", "what_changes": "the guest", "about": "These values are gathered from the members' own records, and the series may have further members that aren't given here. A pair of members is compared in the methods that have both. The methods disagree on it if two put it in opposite orders, each by more than any stated margin, and it's otherwise too close to tell if one is within that margin. Signs are counted likewise. A percentage is null where the mean size is within the margin. Agreement between methods doesn't show that they're right.", "quantities": [{"quantity": "segregation energy, in eV: the guest's lowest form at the boundary less its lowest in the bulk, so negative where it's bound"}, {"quantity": "change in the ideal work of separation, in eV for each guest, when the boundary is parted into two free faces, with the guest in its lowest form on or just under either face", "methods_and_checks": [{"for": ["B in place of Si", "C in place of Si", "Mg in place of Si", "Al in place of Si", "P in place of Si", "S in place of Si", "Cl in place of Si", "Ti in place of Si", "Ni in place of Si", "Cu in place of Si", "As in place of Si", "Mo in place of Si", "Ru in place of Si", "Sn in place of Si", "Sb in place of Si", "Ta in place of Si", "W in place of Si"], "about": "r²SCAN relaxations, from a learned potential's search, with the other methods as single points on those structures, scaled to their own lattices. They're at 0 K, with one guest in a small periodic cell. A guest is kept to its named sort of site, in the bulk too, though it may prefer another. In our tests on 6 cases in conducting compounds, twice the area moved the lowest segregation energy by 0.03 eV on average (3% of the mean size, and at most 0.05 eV), and the change in the work of separation by 0.02 eV on average (2% of the mean size, and at most 0.03 eV). Harder searches on other potentials found a form over 0.05 eV lower, in the bulk or at the boundary, in 1 of 20 random cases, and on the faces in 1 of 20. The wider cells were of NiAl, RuAl and TiN, the searches were in those, ZrN and TaN, and neither had a silicide or an antisite. Too few measurements could be compared to pass or fail our changes to cohesion in conducting compounds. r²SCAN had the right sign for 0 of 2 guests that mechanical tests find to strengthen NiAl's boundaries, or for 2 of 2 with the guest left where the cut finds it. No other compound was checked."}, {"for": ["Co in place of Si"], "about": "r²SCAN relaxations, from a learned potential's search, with the other methods as single points on those structures, scaled to their own lattices. They're at 0 K, with one guest in a small periodic cell. A guest is kept to its named sort of site, in the bulk too, though it may prefer another. In our tests on 6 cases in conducting compounds, twice the area moved the lowest segregation energy by 0.03 eV on average (3% of the mean size, and at most 0.05 eV), and the change in the work of separation by 0.02 eV on average (2% of the mean size, and at most 0.03 eV). Harder searches on other potentials found a form over 0.05 eV lower, in the bulk or at the boundary, in 1 of 20 random cases, and on the faces in 1 of 20. The wider cells were of NiAl, RuAl and TiN, the searches were in those, ZrN and TaN, and neither had a silicide or an antisite. Too few measurements could be compared to pass or fail our changes to cohesion in conducting compounds. r²SCAN had the right sign for 0 of 2 guests that mechanical tests find to strengthen NiAl's boundaries, or for 2 of 2 with the guest left where the cut finds it. No other compound was checked."}], "members": [{"member": "B in place of Si", "r²SCAN": 1.14, "PBEsol": 1.15, "RPBE": 1.16}, {"member": "C in place of Si", "r²SCAN": 0.81, "PBEsol": 0.84, "RPBE": 0.76}, {"member": "Mg in place of Si"}, {"member": "Al in place of Si", "r²SCAN": 0.39, "PBEsol": 0.34}, {"member": "P in place of Si", "r²SCAN": -0.49, "PBEsol": -0.38, "RPBE": -0.43}, {"member": "S in place of Si", "r²SCAN": -1.06, "PBEsol": -0.99, "RPBE": -1.06}, {"member": "Cl in place of Si", "r²SCAN": -2.97, "PBEsol": -2.75, "RPBE": -3.17}, {"member": "Ti in place of Si", "r²SCAN": 0.35, "PBEsol": 0.43, "RPBE": 0.42}, {"member": "Co in place of Si", "r²SCAN": 0.63, "PBEsol": 0.69, "RPBE": 0.64}, {"member": "Ni in place of Si"}, {"member": "Cu in place of Si"}, {"member": "As in place of Si", "r²SCAN": -1.24, "PBEsol": -1.09, "RPBE": -1.15}, {"member": "Mo in place of Si", "r²SCAN": 0.12, "RPBE": 0.12}, {"member": "Ru in place of Si", "r²SCAN": -0.02, "PBEsol": 0.02, "RPBE": -0.03}, {"member": "Sn in place of Si", "r²SCAN": -1.48, "PBEsol": -1.33, "RPBE": -1.4}, {"member": "Sb in place of Si", "r²SCAN": -2.13, "PBEsol": -1.89, "RPBE": -1.92}, {"member": "Ta in place of Si", "r²SCAN": 0.41, "PBEsol": 0.52, "RPBE": 0.49}, {"member": "W in place of Si", "r²SCAN": 0.18, "PBEsol": 0.14, "RPBE": 0.22}]}]}